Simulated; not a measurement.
{"step": "Ni(tmeda)(C2H4)Cl* → Ni(tmeda)Cl* + C2H4*", "abbreviations": {"tmeda": "tetramethylethylenediamine, C6H16N2"}, "face": "Ni(111)", "about": "Part of a network of reactions for the thermal atomic layer deposition of Ni on itself. The slab was cut from the crystal at rev-vdW-DF2's lattice (a = 3.497 Å), and is 6.1 Å thick, with its lowest 50% of atoms held. It's a magnet in rev-vdW-DF2, with up to 0.7 μB on an atom, and the learned potentials that proposed its structures take no spin. In rev-vdW-DF2's tests of this slab with Cl, CO and an adatom, a finer k-mesh than the energies' moved an energy of adsorption by up to 0.01 eV (0.8%), a wider cell (where the site was the same) by 0.007 eV (0.4%), and more held layers by 0.01 eV (0.6%), where the percentages are of those energies' mean size. r²SCAN+rVV10 makes the clean slab a stronger magnet than rev-vdW-DF2 does (0.81 μB an atom against 0.65), and can stand apart on it: counted from CH₄ and H₂, it puts a C atom 0.48 eV higher, against at most 0.13 on the pure metals without spin.", "method": "Plane-wave PAW DFT in our DFT code. rev-vdW-DF2 made the structures and vibrations, from starts that learned potentials proposed, and r²SCAN+rVV10, optB88-vdW and RPBE are single points on those structures. optB88-vdW is close kin to rev-vdW-DF2, so their agreement shows little, and RPBE has no dispersion, so it binds large fragments too weakly. A star marks what is adsorbed. Each fragment is alone in its cell on a clean face, where a film that grows is crowded and rough. Energies are electronic, with no zero-point energy unless they say so. The slab is Ni100, with its lowest 50 atoms held, in a cell of 1.32 nm² by 25 Å, with a dipole correction. Its k-mesh is 2×2 shifted for structures and 2×2 shifted for energies, which are extrapolated from a Gaussian smearing of 0.2 eV. Each energy had a search for lower electronic states. rev-vdW-DF2's also tested for a magnet, and the other methods have spin only where it found one. Wavenumbers are with the slab held still, so by the reduced mass the stretch of a bond to one of its atoms is too low, by up to about half where that atom is much the lighter. Reactants and products are each at their lowest found, and apart, from runs that aren't among those timed here. Atoms count as bonded within 1.22 times the sum of their covalent radii plus 0.1 Å, and hollows of different stacking aren't told apart.", "search": "The learned potential PET-MAD began 32 scans, and refined the lowest, which it also tried at 24 other places. Another learned potential climbed from 32 copies of the lowest tops. DFT tried 1 of the lowest paths, and a lower one may exist. Moves between sites and conformers are taken to be faster than the step. One calculator jumped between all these structures, which is the likely cause of any warning on its trajectory's energy.", "known_errors": ["Against 15 barriers of small molecules on Ru, Rh, Ir and NiAl, derived from measurements (three are those of functionals that match molecular beams, one of them RPBE), the mean absolute error was 0.41 eV (46% of the mean size) in rev-vdW-DF2, 0.50 (55%) in r²SCAN+rVV10, 0.35 (39%) in optB88-vdW and 0.16 (18%) in RPBE. On average rev-vdW-DF2 put the 7 from the gas 0.56 eV (77%) too low, the 5 splittings on the surface 0.29 eV (31%) too low and the 3 recombinations 0.28 eV (22%) too high. In rev-vdW-DF2, 29 differences between them of over 0.2 eV (0.87 on average) were 58% off, and 86% had the right sign. So rev-vdW-DF2 missed our pass mark (0.2 eV and 25%, with differences under 50% off and 85% right in sign). RPBE met it. Trends between faces are barely tested. No measured case had a halogen, a precursor or a large ligand, or was on Mo or a silicide.", "In all 26 whole reactions that were checked against tabulated enthalpies (of metal halides, carbonyls and RuO₄), all four methods put the way from the gaseous precursor to the film too far uphill, by a mean 1.6 to 1.9 eV a molecule (47% to 57% of the mean size). Their spread doesn't show this error, and how it's shared among the steps is unknown.", "A random 162 steps were searched again on PET-MAD alone, about three times as hard and from another seed. In rev-vdW-DF2 its top was over 0.1 eV lower (about 14% of a typical barrier) in 24, and that much higher in 11. Only 10 of the lower ones were converged saddles that lead to the products, and those were at most 0.5 eV lower.", "As a test of the program alone, VASP made r²SCAN+rVV10 single points on the same structures for 1099 steps of smaller fragments without spin. Its barriers differed from our DFT code's by a mean 0.004 eV (0.6% of their mean size), and by at most 0.03."], "outcome": "On the lowest proposed path DFT couldn't converge this step's saddle, so the barrier is only an estimate, which may be too high or too low. The top is no stationary point: DFT relaxed it with its reacting coordinates held where PET-MAD's path was highest, and with springs on any other bond within the adsorbate that was about to part. ", "reaction_energy_eV": {"rev-vdW-DF2": -0.67, "r²SCAN+rVV10": -0.65, "optB88-vdW": -0.71, "RPBE": -1.12, "range": "0.47 eV, 60% of their mean size (0.06 eV without RPBE)", "signs": "agree"}, "in_rev-vdW-DF2": {"apart": {"Ni(tmeda)(C2H4)Cl*": "Ni to 3 Ni; C to 1 Ni; C to 3 Ni; N to 1 Ni; Cl to 1 Ni", "Ni(tmeda)Cl*": "Ni to 3 Ni; Cl to 1 Ni", "C2H4*": "C to 1 Ni; C to 3 Ni"}, "at_the_top": {"bonds_to_the_slab_Å": {"Ni1–Ni(s)": [2.33, 2.35, 2.73, 2.74], "C2–Ni(s)": [2.04], "C5–Ni(s)": [2.11, 2.11, 2.16], "Cl32–Ni(s)": [2.25, 2.3]}, "own_bonds_Å": {"Ni1–C2": 2.04, "Ni1–H4": 1.79, "C2–C5": 1.48, "Ni1–N12": 2.13, "C8–N12": 1.48, "N12–C13": 1.48, "N12–C17": 1.49, "C17–C20": 1.53, "C20–N23": 1.46, "N23–C24": 1.46, "N23–C28": 1.46, "Ni1–Cl32": 2.51}, "bader_charge_e": -0.36, "bader_charges_e": {"Ni1": 0.44, "C2": -0.24, "C5": -0.29, "C8": 0.29, "N12": -0.93, "C13": 0.29, "C17": 0.3, "C20": 0.34, "N23": -0.95, "C24": 0.33, "C28": 0.33, "Cl32": -0.51}, "work_function_eV": {"clean": 5.34, "with_it": 3.7}, "d_band_centre_of_the_bonded_atoms_when_clean_eV": -1.46, "moment_of_the_cell_μB": {"clean": 64.57, "with_it": 63.74}, "largest_move_of_a_slab_atom_Å": 0.21, "structure_Å": "Ni1 0.00 0.00 1.88; C2 -1.87 0.74 2.20; H3 -1.87 1.71 2.71; H4 -1.49 -0.10 2.86; C5 -3.18 0.33 1.64; H6 -4.05 0.93 2.00; H7 -3.40 -0.76 1.86; C8 0.93 2.31 3.48; H9 1.42 2.77 4.36; H10 1.44 2.65 2.57; H11 -0.11 2.63 3.44; N12 1.02 0.83 3.56; C13 2.46 0.48 3.55; H14 2.90 0.80 2.60; H15 2.60 -0.60 3.65; H16 2.98 1.00 4.39; C17 0.40 0.40 4.85; H18 1.04 0.77 5.67; H19 -0.56 0.93 4.93; C20 0.18 -1.10 5.03; H21 1.06 -1.65 4.65; H22 0.13 -1.30 6.13; N23 -1.01 -1.62 4.35; C24 -0.97 -3.08 4.21; H25 -1.82 -3.41 3.60; H26 -0.05 -3.38 3.70; H27 -1.02 -3.59 5.20; C28 -2.24 -1.23 5.02; H29 -3.10 -1.61 4.45; H30 -2.30 -1.63 6.05; H31 -2.34 -0.13 5.07; Cl32 1.34 -2.12 1.92; Ni(s) -0.71 -1.04 -0.08; Ni(s) -1.85 1.11 0.20; Ni(s) 1.80 -0.95 0.06; Ni(s) 0.60 1.20 -0.04; Ni(s) -3.19 -1.04 0.03; Ni(s) -4.38 1.15 0.05; Ni(s) 0.54 -3.18 0.05"}}, "notes": ["Whatever has over nine atoms other than H is in a wider cell than the rest. Each energy is taken against its own cell's clean slab.", "Past the top further bonds part, to give Ni(tmeda)* + C2H4* + Cl*, so the path doesn't end at the equation's products, and any backward rate follows only from detailed balance.", "In RPBE the top lies below the reactants or the products, so the barrier is only the rise to the higher of those."], "run_times": ["a search for a fragment's poses with the learned potential PET-MAD (132 atoms): 1,849 s on 16 vCPUs (Intel Xeon).", "a search for a step's saddles with the learned potential PET-MAD (132 atoms): 1,938 s on 16 vCPUs (Intel Xeon).", "rev-vdW-DF2 search for a saddle and its ends in our DFT code, with the learned potential PET-MAD choosing the steps (132 atoms): 20,912 s on 16 vCPUs (Intel Xeon).", "rev-vdW-DF2 relaxation of a slab in our DFT code (100 atoms): 535 s on 16 vCPUs (Intel Xeon).", "rev-vdW-DF2 single point on a slab in our DFT code, with a search for lower electronic states, 3 runs (100 to 132 atoms): 339 to 577 s each on 16 vCPUs (AMD EPYC, Intel Xeon).", "r²SCAN+rVV10 single point on a slab in our DFT code, with a search for lower electronic states, 2 runs (100 to 132 atoms): 732 to 775 s each on 16 vCPUs (AMD EPYC, Intel Xeon).", "optB88-vdW single point on a slab in our DFT code, with a search for lower electronic states, 2 runs (100 to 132 atoms): 258 to 526 s each on 16 vCPUs (AMD EPYC, Intel Xeon).", "RPBE single point on a slab in our DFT code, with a search for lower electronic states, 2 runs (100 to 132 atoms): 389 to 554 s each on 16 vCPUs (Intel Xeon).", "searches for saddles and their ends with a learned potential, and not DFT (132 atoms): 24 s on one shared H100.", "rev-vdW-DF2 force constants of an adsorbate by finite differences in our DFT code, 6 runs (132 atoms): 1,346 to 4,688 s each on 16 vCPUs (AMD EPYC, Intel Xeon)."]}